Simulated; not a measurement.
{"formula": "SrLa4ON4", "space_group": "I4/m", "property": "Seebeck coefficient against doping and temperature", "of": {"carriers": "electrons"}, "method": {"name": "Boltzmann equation at a constant relaxation time, on r²SCAN's bands with spin–orbit coupling", "program": "Our DFT code and BoltzTraP2 26.3.1", "known_error": "In our tests on 18 doped crystals with gaps under 1 eV in r²SCAN, it missed 76 measured coefficients by 24 μV/K in the median, and nine in ten by under 100."}, "notes": ["BoltzTraP2 interpolated the bands from 291 k-points that symmetry leaves distinct, and misses further points near the edges by about 1 meV.", "Each mass is that of one parabolic band with as many electrons and the same conductivity or Seebeck coefficient. Those are of the electrons alone, and count the undoped crystal's own among them.", "The values without an axis are for grains of all orientations side by side.", "While one sign of carrier conducts, the coefficient depends on how the relaxation time changes with energy, and not on its length. The second set of values has scattering in proportion to the density of states, which in doped crystals missed measurements by more, nearly always falling short, and sometimes had the wrong sign.", "The highest power factor is sought among the dopings of 10¹⁷ to 10²¹ per cm³ that give the coefficient the carriers' own sign, and leave the Fermi level within 0.5 eV of the gap.", "Doping only moves the Fermi level in the static crystal's bands, which is crude at 10²¹ per cm³. Phonon drag and polarons are left out, and whether the crystal can be so doped or so heated isn't calculated."], "caution": "Some of these results are doubtful; see the notes after them.", "values": {"net_doping_per_cm3": [1e+18, 1e+19, 1e+20, 1e+21], "seebeck_coefficient_microvolt_per_K": {"300 K": [-506, -311, -139, -36], "600 K": [-593, -407, -218, -66], "900 K": [-286, -423, -265, -94]}, "seebeck_coefficient_with_scattering_by_density_of_states_microvolt_per_K": {"300 K": [-440, -248, -94, -21], "600 K": [-541, -348, -167, -40], "900 K": [-434, -392, -215, -61]}, "seebeck_coefficient_by_axis_microvolt_per_K": {"a": {"300 K": [-510, -315, -143, -34], "600 K": [-605, -410, -220, -62], "900 K": [-488, -447, -264, -87]}, "c": {"300 K": [-498, -304, -133, -38], "600 K": [-573, -402, -214, -74], "900 K": [-56, -381, -266, -105]}}, "conductivity_over_relaxation_time_1e18_per_ohm_m_s": {"300 K": [0.056, 0.56, 5.6, 53], "600 K": [0.056, 0.55, 5.5, 51], "900 K": [0.22, 0.59, 5.3, 49]}, "conductivity_over_relaxation_time_by_axis_1e18_per_ohm_m_s": {"a": {"300 K": [0.052, 0.52, 5.3, 52], "600 K": [0.054, 0.53, 5.3, 50], "900 K": [0.18, 0.56, 5.2, 46]}, "c": {"300 K": [0.065, 0.64, 6.1, 54], "600 K": [0.062, 0.6, 5.9, 54], "900 K": [0.31, 0.65, 5.7, 54]}}, "undoped_seebeck_coefficient_microvolt_per_K": {"600 K": -277, "900 K": -218}, "undoped_seebeck_coefficient_with_scattering_by_density_of_states_microvolt_per_K": {"600 K": -595, "900 K": -423}, "undoped_seebeck_coefficient_by_axis_microvolt_per_K": {"a": {"600 K": -658, "900 K": -477}, "c": {"600 K": 78, "900 K": 41}}, "undoped_conductivity_over_relaxation_time_1e18_per_ohm_m_s": {"600 K": 0.0096, "900 K": 0.2}, "undoped_conductivity_over_relaxation_time_by_axis_1e18_per_ohm_m_s": {"a": {"600 K": 0.007, "900 K": 0.15}, "c": {"600 K": 0.015, "900 K": 0.31}}, "undoped_carriers_of_each_sign_per_cm3": {"600 K": 1.2e+17, "900 K": 2.7e+18}, "fermi_level_above_the_conduction_band_bottom_eV": {"300 K": [-0.08, -0.02, 0.06, 0.3], "600 K": [-0.23, -0.11, 0.03, 0.29], "900 K": [-0.3, -0.21, -0.02, 0.28]}, "conductivity_mass_in_electron_masses": {"300 K": [0.5, 0.5, 0.5, 0.53], "600 K": [0.51, 0.51, 0.51, 0.55], "900 K": [0.52, 0.52, 0.53, 0.58]}, "seebeck_mass_in_electron_masses": {"300 K": [1.1, 1.1, 1.2, 1.2], "600 K": [1.2, 1.2, 1.2, 1.1], "900 K": [1.2, 1.2, 1.2, 1.1]}, "highest_power_factor_over_relaxation_time_1e10_W_per_m_K2_s": {"300 K": 11, "600 K": 31, "900 K": 51}, "doping_at_that_power_factor_per_cm3": {"300 K": 1e+20, "600 K": 3e+20, "900 K": 4e+20}, "seebeck_coefficient_at_that_power_factor_microvolt_per_K": {"300 K": -118, "600 K": -135, "900 K": -152}, "gap_of_these_bands_eV": 0.76}, "structure": {"cell": {"a": 8.378, "c": 5.26}, "sites": [["Sr", "2a", 0, 0, 0], ["La", "8h", 0.1967, 0.3998, 0], ["O", "2b", 0, 0, 0.5], ["N", "8h", 0.1035, 0.6848, 0]], "relaxed_in": "r²SCAN", "starting_structure": "a calculated one, made by putting other elements into a structure from the Materials Project or the Crystallography Open Database and relaxing it with the learned potential PET-OMat"}, "ground_state": {"method": "r²SCAN", "program": "our DFT code", "energy_above_hull_meV_per_atom": 20, "magnetic_order": "none"}, "repeats": [{"of": "Boltzmann transport at a constant relaxation time", "report": ["It rests on VASP's bands in r²SCAN, with spin–orbit coupling. Only the bands were repeated. Any amount by which they were moved apart is set by the first code's gaps, and is unchecked. The interpolation, the sums and what is assumed of the scattering are the same for both codes.", "The bands then have a gap of 0.76 eV.", "At the same dopings, the Seebeck coefficients in μV/K are −506, −312, −140 and −36 at 300 K; −594, −408, −218 and −66 at 600 K; −288, −423, −265 and −94 at 900 K.", "Undoped, the coefficient is −279 at 600 K; −219 at 900 K.", "The doped conductivities over the relaxation time, in 10¹⁸/(Ω m s), are 0.056, 0.56, 5.6 and 53 at 300 K; 0.056, 0.55, 5.5 and 51 at 600 K; 0.22, 0.59, 5.3 and 49 at 900 K."], "run_times": {"this_calculation": ["BoltzTraP2, band interpolation and Boltzmann transport (10 atoms, 24 bands, 291 irreducible k-points): 8 s on 4 vCPUs (Intel Xeon).", "BoltzTraP2, band interpolation and search for valleys (10 atoms, 24 bands, 291 irreducible k-points): 4 s on 4 vCPUs (Intel Xeon)."]}}], "notes_on_the_results": {"notes": ["The undoped crystal's own electrons and holes change the coefficient by 10 μV/K or more up to 10¹⁸ per cm³ at 600 K and up to 10¹⁹ at 900 K, and the second set's often at heavier doping and lower temperature too. Those values hang on the gap, and on giving electrons and holes the same relaxation time. r²SCAN usually makes a gap too narrow. HSE06 gives these bands a gap of 1.31 eV.", "The bands have a gap of 0.76 eV, against a gap of 0.82 eV without spin–orbit coupling. r²SCAN puts empty f bands too low and filled ones too high, so these results would be unreliable if the narrow f bands of La lay near a band edge, which this calculation doesn't tell.", "Within 0.3 eV of their bottom, the conduction bands have minima at the zone-boundary point k = (0.5, 0.5, 0) (2 valleys) and at the zone-boundary point k = (1, 0, 0) (one valley, 0.05 eV higher). Here k is in the reciprocal axes of the conventional cell. Valleys with a barrier of under 15 meV between them count as one.", "The undoped values hang on the gap, and the coefficient above all on the assumption that electrons and holes have the same relaxation time. At 300 K the gap is too wide for the sums to give them.", "The remaining notes are on the crystal's structure and ground state.", "At its size, the gap in r²SCAN is typically 20 to 40% too narrow, by our tests, and can be under half the real one."]}, "run_times": {"this_property": ["Our DFT code, r²SCAN+SOC single point with band energies, 3 runs (10 atoms, 96 k-points): from 15 s (bands at 42 k-points) to 35 s (bands at 128 k-points) on 16 vCPUs (AMD EPYC), summing to 82 s.", "BoltzTraP2, band interpolation and Boltzmann transport (10 atoms, 12 bands, 291 irreducible k-points): 7 s on 4 vCPUs (AMD EPYC).", "BoltzTraP2, band interpolation and search for valleys (10 atoms, 12 bands, 291 irreducible k-points): 4 s on 4 vCPUs (AMD EPYC).", "Together these used 23 vCPU-minutes."]}}